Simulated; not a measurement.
{"formula": "CsSb4F13", "space_group": "I-4", "property": "band gap", "method": {"name": "HSE06, without phonons or spin–orbit coupling, but for the values that name the coupling", "program": "dft"}, "notes": ["HSE06's band edges were sought on its k-mesh, at points where the ground state's bands lie at or near their edges, and where its own levels pointed to a narrower gap. So a place that symmetry doesn't fix is usually taken from those bands, and is only rough.", "The change that spin–orbit coupling makes to the gap is from HSE06 made self-consistent with it.", "Coordinates of k are in the reciprocal axes of the conventional cell."], "structure": {"cell": {"a": 9.582, "c": 6.833}, "sites": [["Cs", "2a", 0, 0, 0], ["Sb", "8g", 0.0175, 0.3023, 0.4923], ["F", "2c", 0, 0.5, 0.25], ["F", "8g", 0.0785, 0.3663, 0.9082], ["F", "8g", 0.0771, 0.8473, 0.6417], ["F", "8g", 0.1025, 0.7611, 0.2817]], "relaxed_in": "r²SCAN", "starting_structure": "a guess, made by putting other elements into another crystal's structure, and relaxing or resizing it with learned potentials"}, "values": {"band_gap_eV": 6.05, "gap_type": "indirect", "valence_top_at": "Γ", "conduction_bottom_at": "near k = (0, 0, 0.67)", "least_direct_gap_eV": 6.31, "least_direct_gap_at": "near k = (0.01, 0.01, 0.47)", "band_gap_with_spin_orbit_eV": 6.0, "least_direct_gap_with_spin_orbit_eV": 6.27}, "ground_state": {"method": "r²SCAN", "program": "dft", "energy_above_hull_meV_per_atom": 0, "band_gap_eV": 5.22, "band_gap_with_spin_orbit_eV": 5.17, "magnetic_order": "none"}, "notes_on_the_results": {"on_the_method": {"known_error": "In our tests on 19 halides to which it gave over 6 eV, HSE06 was 2 eV narrower than the measured gap on average."}}, "run_times": {"this_property": ["HSE06 single point with band energies, 2 runs (18 atoms, 3×3×3 k-mesh): 25 s (bands at 2 k-points) and 52 s (bands at 6 k-points) on 16 vCPUs (Intel Xeon).", "HSE06+SOC single point with band energies (18 atoms, 3×3×3 k-mesh, bands at 2 k-points): 2.7 min on 32 vCPUs (Intel Xeon).", "Together these used 1.8 vCPU-hours."]}}